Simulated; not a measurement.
{"series": "TaH3* → TaH2* + H*, on the clean faces of conductors", "what_changes": "the face", "about": "These values are gathered from the members' own records, and the series may have further members that aren't given here. A pair of members is compared in the methods that have both. The methods disagree on it if two put it in opposite orders, each by more than any stated margin, and it's otherwise too close to tell if one is within that margin. Signs are counted likewise. A percentage is null where the mean size is within the margin. Agreement between methods doesn't show that they're right.", "quantities": [{"quantity": "the reaction's energy, in eV", "methods_and_checks": ["Plane-wave PAW DFT. rev-vdW-DF2 made the structures and vibrations, from starts that learned potentials proposed, and r²SCAN+rVV10, optB88-vdW and RPBE are single points on those structures. optB88-vdW is close kin to rev-vdW-DF2, so their agreement shows little, and RPBE has no dispersion, so it binds large fragments too weakly. A star marks what is adsorbed. Each fragment is alone in its cell on a clean face, where a film that grows is crowded and rough. Energies are electronic, with no zero-point energy unless they say so. Against 9 binding energies of H, O and small molecules on Ru, Rh and Ir, derived from measurements, the mean absolute error was 0.33 eV (29% of the mean size) in rev-vdW-DF2, 0.49 (43%) in r²SCAN+rVV10, 0.33 (29%) in optB88-vdW and 0.29 (25%) in RPBE. In rev-vdW-DF2, all of them were too strong. RPBE's error is mostly that of NH₃ and two alkanes, which it binds too weakly or not at all. In rev-vdW-DF2, 7 differences between them of over 0.2 eV (0.61 on average) were 25% off, and 100% had the right sign. So rev-vdW-DF2 missed our pass mark (0.2 eV and 25%, with differences under 50% off and 85% right in sign). Trends between faces are barely tested. No measured case had a halogen, a precursor or a large ligand, or was on Mo or a compound. In all 26 whole reactions that were checked against tabulated enthalpies (of metal halides, carbonyls and RuO₄), all four methods put the way from the gaseous precursor to the film too far uphill, by a mean 1.6 to 1.9 eV a molecule (47% to 57% of the mean size). Their spread doesn't show this error, and how it's shared among the steps is unknown."], "members": [{"member": "TaSi₂(10-12)", "note": "TaH3* moves an atom of the slab by 1.37 Å, so it doesn't simply lie on the face as that was cut. TaH2* moves an atom of the slab by 1.26 Å, so it doesn't simply lie on the face as that was cut.", "rev-vdW-DF2": -0.09, "r²SCAN+rVV10": -0.17, "optB88-vdW": -0.05, "RPBE": -0.05}, {"member": "ε-TaN(10-11)", "rev-vdW-DF2": -0.3, "r²SCAN+rVV10": -0.23, "optB88-vdW": -0.26, "RPBE": -0.15}], "agreement": {"margin": 0.05, "all methods but RPBE": {"on_each_member's_sign": {"agree": 1, "disagree": 0, "too_close_to_tell": 1}, "on_each_pair's_order": {"agree": 1, "disagree": 0}}, "all methods": {"on_each_member's_sign": {"agree": 1, "disagree": 0, "too_close_to_tell": 1}, "on_each_pair's_order": {"agree": 1, "disagree": 0}}, "r²SCAN+rVV10 against rev-vdW-DF2": {"on_each_member's_sign": {"agree": 2, "disagree": 0}, "on_each_pair's_order": {"agree": 1, "disagree": 0}, "mean_difference": -0.005, "mean_absolute_difference_as_percent_of_the_mean_size": 38.5, "mean_absolute_difference_in_changes_between_members_as_percent_of_their_mean_size": 71.4}, "optB88-vdW against rev-vdW-DF2": {"on_each_member's_sign": {"agree": 1, "disagree": 0, "too_close_to_tell": 1}, "on_each_pair's_order": {"agree": 1, "disagree": 0}, "mean_difference": 0.04, "mean_absolute_difference_as_percent_of_the_mean_size": 20.5, "mean_absolute_difference_in_changes_between_members_as_percent_of_their_mean_size": 0.0}, "RPBE against rev-vdW-DF2": {"on_each_member's_sign": {"agree": 1, "disagree": 0, "too_close_to_tell": 1}, "on_each_pair's_order": {"agree": 1, "disagree": 0}, "mean_difference": 0.095, "mean_absolute_difference_as_percent_of_the_mean_size": 48.7, "mean_absolute_difference_in_changes_between_members_as_percent_of_their_mean_size": 52.4}}}, {"quantity": "the barrier, as the rise from the reactants to the highest of them, the top and the products, in eV", "methods_and_checks": ["Plane-wave PAW DFT. rev-vdW-DF2 made the structures and vibrations, from starts that learned potentials proposed, and r²SCAN+rVV10, optB88-vdW and RPBE are single points on those structures. optB88-vdW is close kin to rev-vdW-DF2, so their agreement shows little, and RPBE has no dispersion, so it binds large fragments too weakly. A star marks what is adsorbed. Each fragment is alone in its cell on a clean face, where a film that grows is crowded and rough. Energies are electronic, with no zero-point energy unless they say so. Against 15 barriers of small molecules on Ru, Rh, Ir and NiAl, derived from measurements (three are those of functionals that match molecular beams, one of them RPBE), the mean absolute error was 0.41 eV (46% of the mean size) in rev-vdW-DF2, 0.50 (55%) in r²SCAN+rVV10, 0.35 (39%) in optB88-vdW and 0.16 (18%) in RPBE. On average rev-vdW-DF2 put the 7 from the gas 0.56 eV (77%) too low, the 5 splittings on the surface 0.29 eV (31%) too low and the 3 recombinations 0.28 eV (22%) too high. In rev-vdW-DF2, 29 differences between them of over 0.2 eV (0.87 on average) were 58% off, and 86% had the right sign. So rev-vdW-DF2 missed our pass mark (0.2 eV and 25%, with differences under 50% off and 85% right in sign). RPBE met it. Trends between faces are barely tested. No measured case had a halogen, a precursor or a large ligand, or was on Mo or a silicide. In all 26 whole reactions that were checked against tabulated enthalpies (of metal halides, carbonyls and RuO₄), all four methods put the way from the gaseous precursor to the film too far uphill, by a mean 1.6 to 1.9 eV a molecule (47% to 57% of the mean size). Their spread doesn't show this error, and how it's shared among the steps is unknown."], "members": [{"member": "TaSi₂(10-12)", "note": "TaH3* moves an atom of the slab by 1.37 Å, so it doesn't simply lie on the face as that was cut. TaH2* moves an atom of the slab by 1.26 Å, so it doesn't simply lie on the face as that was cut.", "rev-vdW-DF2": 0.39, "r²SCAN+rVV10": 0.35, "optB88-vdW": 0.43, "RPBE": 0.15}, {"member": "ε-TaN(10-11)", "rev-vdW-DF2": 0.56, "r²SCAN+rVV10": 0.7, "optB88-vdW": 0.62, "RPBE": 0.69}], "agreement": {"margin": 0.05, "all methods but RPBE": {"on_each_member's_sign": {"agree": 2, "disagree": 0}, "on_each_pair's_order": {"agree": 1, "disagree": 0}}, "all methods": {"on_each_member's_sign": {"agree": 2, "disagree": 0}, "on_each_pair's_order": {"agree": 1, "disagree": 0}}, "r²SCAN+rVV10 against rev-vdW-DF2": {"on_each_member's_sign": {"agree": 2, "disagree": 0}, "on_each_pair's_order": {"agree": 1, "disagree": 0}, "mean_difference": 0.05, "mean_absolute_difference_as_percent_of_the_mean_size": 18.9, "mean_absolute_difference_in_changes_between_members_as_percent_of_their_mean_size": 105.9}, "optB88-vdW against rev-vdW-DF2": {"on_each_member's_sign": {"agree": 2, "disagree": 0}, "on_each_pair's_order": {"agree": 1, "disagree": 0}, "mean_difference": 0.05, "mean_absolute_difference_as_percent_of_the_mean_size": 10.5, "mean_absolute_difference_in_changes_between_members_as_percent_of_their_mean_size": 11.8}, "RPBE against rev-vdW-DF2": {"on_each_member's_sign": {"agree": 2, "disagree": 0}, "on_each_pair's_order": {"agree": 1, "disagree": 0}, "mean_difference": -0.055, "mean_absolute_difference_as_percent_of_the_mean_size": 38.9, "mean_absolute_difference_in_changes_between_members_as_percent_of_their_mean_size": 217.6}}}]}